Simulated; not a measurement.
{"formula": "SiC", "space_group": "P6_3mc", "property": "band gap's change with temperature", "method": {"name": "the non-adiabatic theory of Allen, Heine and Cardona, with r²SCAN's electrons and harmonic phonons from displaced atoms in a supercell, and a learned potential's thermal expansion", "program": "VASP 6.6.1, with our DFT code for the Born charges, the electronic permittivity and the expansion's effect on the gap; UPET 0.3.1 for the learned potentials; phonopy 4.13.0 to test the phonons; and our own scripts for the force constants, the longest polar waves, Fröhlich's estimate and the expansion", "known_error": "In our tests on tetrahedral group IV, III–V and II–VI semiconductors, 12 slopes near 300 K were typically 12% off measurement, mostly too gentle, and 15 zero-point shifts 40% off (most against the values in Miglio et al., arXiv:2011.12765), mostly too large in size, but other crystals may err far more: in LiH the method missed nearly all of the gap's measured fall from 0 to 300 K."}, "notes": ["Each shift, and each change of the cell, is from the static crystal, whose atoms are at rest. A band edge's shift is positive upward in energy. The edges' wave vectors are the ground state's, and a real or warm crystal may order its valleys otherwise. Excitons, spin–orbit coupling and the phonons' anharmonicity are left out.", "The thermal expansion is by the quasi-harmonic approximation to first order, in the learned potential PET-OMAD, on a structure that the potential relaxed and DFT didn't. Its strains are put on the cell that is given, and DFT gives their effect on the gap.", "Such potentials' expansions are typically 10 to 20% off measurement, and sometimes far more, and they often err on which axis expands more.", "The phonons were calculated in one supercell, of 144 atoms and with one wave vector for its electrons, and interpolated to a mesh of 24×24×6, with a correction for longer polar waves.", "The interpolation has the atoms' dipoles but not their quadrupoles, which overstates the piezoelectric coupling to sound, and can steepen the gap's fall by a few hundredths of a meV/K.", "Fröhlich's binding, αħω, is what the field of the polar phonons alone would give a carrier at its band edge, and is only for comparison. Its mass is the square of the mean of √m over directions and over the edge's bands, a polar phonon's energy from the edge.", "The gap at 300 K is the ground state's gap plus the shift, so it has that gap's error.", "The remaining notes are on the crystal's structure and ground state.", "The gap in r²SCAN is typically 20 to 30% too narrow, by our tests."], "caution": "The crystal's structure or ground state is in some doubt; see the notes after the results.", "structure": {"cell": {"a": 3.079, "c": 15.106}, "sites": [["Si", "2a", 0, 0, 0], ["Si", "2b", "1/3", "2/3", 0.1668], ["Si", "2b", "1/3", "2/3", 0.8333], ["C", "2a", 0, 0, 0.3746], ["C", "2b", "1/3", "2/3", 0.0418], ["C", "2b", "1/3", "2/3", 0.7083]], "relaxed_in": "r²SCAN", "starting_structure": "a measured one from the Crystallography Open Database"}, "values": {"slope_at_300_K_meV_per_K": -0.2, "zero_point_shift_meV": -207, "shift_at_300_K_meV": -235, "change_from_0_to_300_K_meV": -28, "band_gap_at_300_K_in_r²SCAN_eV": 2.15, "by_vibrations_at_a_fixed_lattice": {"slope_at_300_K_meV_per_K": -0.2, "zero_point_shift_meV": -207, "shift_at_300_K_meV": -235}, "by_thermal_expansion": {"slope_at_300_K_meV_per_K": 0.0, "zero_point_shift_meV": 0, "shift_at_300_K_meV": 0}, "valence_edge_at_a_fixed_lattice": {"at": "Γ", "slope_at_300_K_meV_per_K": 0.11, "zero_point_shift_meV": 113, "shift_at_300_K_meV": 129}, "conduction_edge_at_a_fixed_lattice": {"at": "M", "slope_at_300_K_meV_per_K": -0.09, "zero_point_shift_meV": -94, "shift_at_300_K_meV": -105}, "frohlich_coupling": {"hole": 0.6, "electron": 0.47}, "frohlich_binding_meV": {"hole": 72, "electron": 57}, "frohlich_mass_m_e": {"hole": 1.2, "electron": 0.76}, "mean_electronic_permittivity": 6.6, "mean_static_permittivity": 9.9, "mean_polar_phonon_meV": 121, "mean_phonon_meV": 75, "rms_displacement_along_one_axis_pm": {"C": {"0 K": 4.7, "300 K": 5.4}, "Si": {"0 K": 3.9, "300 K": 4.9}}, "volume_change_in_a_learned_potential_percent": {"0 K": 0.83, "300 K": 0.91}, "axes_change_at_300_K_in_a_learned_potential_percent": {"a": 0.3, "c": 0.31}}, "measured": ["The measured band gap is 3.02 eV, an indirect gap, less the exciton's binding energy, at 4.2 K, by photoluminescence, taken here to be of the form with space group P6_3mc (quoted by Ayalew, 2004).", "The measured slope of the gap with temperature is −0.33 meV/K, above 300 K, by optical absorption (quoted by Ayalew, 2004).", "A measured gap includes the effects of vibrations and of spin–orbit coupling, which usually narrow it, and an optical one is lower again by the exciton's binding. Where the gap is indirect, a value that isn't said to be direct or indirect may be the lowest direct gap.", "Measured: band gap 3.03 eV (6H).", "Measured: band gap 3.0 eV (6H, 300 K, indirect).", "Measured: band gap 2.86 eV (6H, 298 K, indirect).", "Measured: electronic permittivity 6.7 (6H, 300 K).", "Measured: static permittivity 9.7 (6H, 298 K).", "Measured: static permittivity 9.66 (6H).", "Measured: static permittivity 10 (6H, 300 K)."], "ground_state": {"method": "r²SCAN", "program": "our DFT code", "energy_above_hull_meV_per_atom": 0, "band_gap_eV": 2.39, "magnetic_order": "none"}, "notes_on_the_results": {"notes": ["A second learned potential, PET-MAD, gives its own expansion, likewise of a structure that it relaxed, which moves the gap by 0 meV at 0 K and 0 meV at 300 K, with a slope of −0.001 meV/K.", "Halving that mesh moves the shifts at 0 and 300 K by 8 and 7 meV, and the slope by 0.01 meV/K.", "In VASP's runs for the vibrations, the gap between the wave vectors of the ground state's edges is 2.40 eV before any shift.", "The remaining notes are on the crystal's structure and ground state.", "One structure of this formula that might lie lower, SiC (a second form in space group R3m, with 98 atoms in its primitive cell), went uncalculated, so the energy above the hull may be too low."]}, "run_times": {"this_property": ["Our DFT code, r²SCAN single point, 8 runs (12 atoms): from 3 s to 6 s (both of those: 432 k-points) on 4 vCPUs (AMD EPYC), summing to 31 s.", "Our DFT code, r²SCAN DFPT permittivity and Born charges with their ground state (12 atoms, 128 k-points, 128-point k-mesh for the field's response in a reduced basis): 27 s on 16 vCPUs (Intel Xeon).", "The learned potential PET-OMAD, relaxation, and quasi-harmonic phonons in supercells (12-atom unit cell): 2.5 min on 4 vCPUs (AMD EPYC).", "Our DFT code, r²SCAN single point with band energies, 7 runs (12 atoms, 128 k-points, bands at 32 k-points): 5 s each on 4 vCPUs (AMD EPYC), summing to 35 s.", "The learned potential PET-MAD, relaxation, and quasi-harmonic phonons in supercells (12-atom unit cell): 3.4 min on 4 vCPUs (AMD EPYC)."]}}